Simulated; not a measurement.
{"formula": "Cr2SnTe4", "space_group": "Fd-3m", "property": "orbital make-up of the electronic states", "method": {"name": "r²SCAN+rVV10, with Löwdin's projections of the states", "program": "our DFT code", "known_error": "In our tests on 61 crystals, our DFT code and VASP agreed within 0.05 eV on a centre and 1 point on a share nine times in ten, but another choice of orbitals often changes a share by 10 to 60% of itself, and typically moves a centre by 0.1 eV, or by 0.3 for an early metal's d and 0.7 for a metal's p."}, "notes": ["Our DFT code projects the states on free atoms' orbitals, made orthogonal by Löwdin's method, and our own script averages over energy, so counts and shares are approximate.", "A shell's centre is the mean energy of the middle 80% of its filled states, over all its element's atoms, and its marks are the means around their 10% and 90% points. Its count includes its share of the bonds, so a formally empty shell has one too.", "Energies are from the Fermi level, and states are counted down to −17 eV. A shell may have gaps between its marks, so its centre is a mean and needn't be a level. Weight in a distant band can pull a mark far out, and the centre too.", "Densities of states are of both spins, and are converged to about 5%, except beside narrow peaks and in dips. Those at the Fermi level are averaged over about 0.1 eV, so beside a steep edge they take in its tail.", "The rest of the states lies in shells that aren't named, such as most elements' outer s, or in no orbital, as between the atoms. Most metals' empty p shells aren't projected on, so their neighbours' counts and shares take in part of that weight.", "These states are calculated without spin–orbit coupling, which would split Sn 5p and Te 5p.", "The remaining notes are on the crystal's structure and ground state.", "r²SCAN+rVV10 can give a metal moments that are too large, or that the real one lacks, and can choose the wrong order."], "structure": {"origin_choice": 2, "cell": {"a": 11.86}, "sites": [["Cr", "16c", 0, 0, 0], ["Sn", "8b", 0.375, 0.375, 0.375], ["Te", "32e", 0.233, 0.233, 0.233]], "relaxed_in": "r²SCAN+rVV10", "starting_structure": "a calculated one from the Alexandria database"}, "values": {"filled_shells": {"Cr 3d": {"electrons_per_atom": 4.9, "centre_eV": -2.55, "lower_mark_eV": -4.3, "upper_mark_eV": -1.4}, "Sn 5s": {"electrons_per_atom": 1.7, "centre_eV": -7.16, "lower_mark_eV": -11.2, "upper_mark_eV": -1.3}, "Sn 5p": {"electrons_per_atom": 2.1, "centre_eV": null, "lower_mark_eV": null, "upper_mark_eV": -1.4}, "Te 5s": {"electrons_per_atom": 1.8, "centre_eV": -11.84, "lower_mark_eV": -12.7, "upper_mark_eV": -8.7}, "Te 5p": {"electrons_per_atom": 4.4, "centre_eV": -3.39, "lower_mark_eV": -5.6, "upper_mark_eV": -1.6}}, "states_at_the_fermi_level_per_eV_per_atom": 0.6, "mean_states_per_eV_per_atom_in_ranges_from_the_fermi_level": {"−1.5 to 0 eV": 0.31, "−0.3 to 0 eV": 0.42, "0 to 0.3 eV": 0.56, "0 to 1.5 eV": 0.51}, "shares_at_the_fermi_level_percent": {"Te 5p": 39, "Cr 3d": 36, "Sn 5p": 8, "Sn 5s": 8, "Te 5s": 5, "the rest": 4}, "states_at_the_fermi_level_per_eV_per_atom_of_its_element": {"Cr 3d": 0.74, "Sn 5s": 0.32, "Sn 5p": 0.35, "Te 5s": 0.054, "Te 5p": 0.41}}, "ground_state": {"method": "r²SCAN+rVV10", "program": "our DFT code", "energy_above_hull_meV_per_atom": 92, "magnetic_order": "ferromagnetic"}, "notes_on_the_results": {"notes": ["Part of Sn 5p lies far down, among the s bands, which pull its lower mark down to −10.9 eV, and can pull its centre too, which comes out at −4.23 eV, so neither is given as a value.", "Within 1.5 eV of the Fermi level the density of states, per eV and atom and averaged over about 0.1 eV, is highest (0.86) at +1.05 eV. Within 1.5 eV of the Fermi level it is lowest (0.15) at +0.65 eV."]}, "run_times": {"this_property": ["Our DFT code, r²SCAN+rVV10 single point with density of states (14 atoms, 5×5×5 k-mesh, 10×10×10 k-mesh for the density of states, spin-polarised): 51 s on 16 vCPUs (Intel Xeon)."]}}